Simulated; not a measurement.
{"formula": "Pd5TlSe", "space_group": "P4/mmm", "property": "orbital make-up of the electronic states", "method": {"name": "r²SCAN, with Löwdin's projections of the states", "program": "our DFT code", "known_error": "In our tests on 61 crystals, our DFT code and VASP agreed within 0.05 eV on a centre and 1 point on a share nine times in ten, but another choice of orbitals often changes a share by 10 to 60% of itself, and typically moves a centre by 0.1 eV, or by 0.3 for an early metal's d and 0.7 for a metal's p."}, "notes": ["Our DFT code projects the states on free atoms' orbitals, made orthogonal by Löwdin's method, and our own script averages over energy, so counts and shares are approximate.", "A shell's centre is the mean energy of the middle 80% of its filled states, over all its element's atoms, and its marks are the means around their 10% and 90% points. Its count includes its share of the bonds, so a formally empty shell has one too.", "Energies are from the Fermi level, and states are counted down to −12 eV, or −17 for Tl 6s, Tl 6p and Se 4p. A shell may have gaps between its marks, so its centre is a mean and needn't be a level. Weight in a distant band can pull a mark far out, and the centre too.", "Densities of states are of both spins, and are converged to about 5%, except beside narrow peaks and in dips. Those at the Fermi level are averaged over about 0.1 eV, so beside a steep edge they take in its tail.", "The rest of the states lies in shells that aren't named, such as most elements' outer s, or in no orbital, as between the atoms. Most metals' empty p shells aren't projected on, so their neighbours' counts and shares take in part of that weight.", "These states are calculated without spin–orbit coupling, which would split Se 4p and Tl 6p."], "values": {"filled_shells": {"Pd 4d": {"electrons_per_atom": 9.3, "centre_eV": -2.92, "lower_mark_eV": -4.8, "upper_mark_eV": -1.4}, "Tl 6s": {"electrons_per_atom": 1.3, "centre_eV": -7.37, "lower_mark_eV": -8.8, "upper_mark_eV": -1.6}, "Tl 6p": {"electrons_per_atom": 1.9, "centre_eV": -3.79, "lower_mark_eV": -5.9, "upper_mark_eV": -1.4}, "Se 4p": {"electrons_per_atom": 4.3, "centre_eV": -5.67, "lower_mark_eV": -7.0, "upper_mark_eV": -1.2}}, "states_at_the_fermi_level_per_eV_per_atom": 0.45, "mean_states_per_eV_per_atom_in_ranges_from_the_fermi_level": {"−1.5 to 0 eV": 0.65, "−0.3 to 0 eV": 0.33, "0 to 0.3 eV": 0.52, "0 to 1.5 eV": 0.42}, "shares_at_the_fermi_level_percent": {"Pd 4d": 58, "Se 4p": 17, "Tl 6p": 9, "Tl 6s": 2, "the rest": 14}, "states_at_the_fermi_level_per_eV_per_atom_of_its_element": {"Pd 4d": 0.37, "Tl 6s": 0.061, "Tl 6p": 0.27, "Se 4p": 0.54}}, "structure": {"cell": {"a": 4.071, "c": 7.121}, "sites": [["Pd", "1a", 0, 0, 0], ["Pd", "4i", 0, 0.5, 0.2843], ["Tl", "1c", 0.5, 0.5, 0], ["Se", "1b", 0, 0, 0.5]], "relaxed_in": "r²SCAN", "starting_structure": "a calculated one from the Materials Project"}, "ground_state": {"method": "r²SCAN", "program": "our DFT code", "energy_above_hull_meV_per_atom": 3, "magnetic_order": "none"}, "notes_on_the_results": {"notes": ["Within 1.5 eV of the Fermi level the density of states, per eV and atom and averaged over about 0.1 eV, is highest (1.46) at −1.30 eV. Within 1.5 eV of the Fermi level it is lowest (0.15) at −0.55 eV."]}, "run_times": {"this_property": ["Our DFT code, r²SCAN single point with density of states (7 atoms, 405 k-points, 2,304-point k-mesh for the density of states): 33 s on 4 vCPUs (AMD EPYC)."]}}